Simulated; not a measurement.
{"formula": "Ba2CuZnO4", "space_group": "P4/mmm", "property": "band gap and magnetic moments under pressure", "method": {"name": "r²SCAN, from cells of slightly less and more volume with the shape and atoms relaxed, at 0 K", "program": "dft", "known_error": "In our tests of r²SCAN on nine mostly stiff crystals without moments, the gap's dE/d ln V was on average 1.0 eV from the measured one and its dE/dP 7 meV per GPa, though a soft crystal's error per GPa can be many times that, and those tests say nothing of a magnet's slopes."}, "notes": ["The remaining notes are on the crystal's structure and ground state.", "r²SCAN can choose the wrong magnetic order, or give one to a crystal that really has none."], "caution": "Some of these results are doubtful; see the notes after them.", "values": {"gap_slope_with_pressure_meV_per_GPa": 6.3, "gap_slope_with_log_volume_eV": -0.45, "least_direct_gap_slope_with_log_volume_eV": -0.53, "log_moment_slope_with_log_volume": 0.14, "hydrostatic_bulk_modulus_GPa": 72.4}, "structure": {"cell": {"a": 3.884, "c": 9.271}, "sites": [["Ba", "2g", 0, 0, 0.2036], ["Cu", "1c", 0.5, 0.5, 0], ["Zn", "1d", 0.5, 0.5, 0.5], ["O", "2f", 0, 0.5, 0], ["O", "2h", 0.5, 0.5, 0.3117]], "relaxed_in": "r²SCAN", "starting_structure": "a calculated one from the Alexandria database"}, "ground_state": {"method": "r²SCAN", "program": "dft", "energy_above_hull_meV_per_atom": 81, "band_gap_eV": 0.38, "magnetic_order": "antiferromagnetic"}, "notes_on_the_results": {"notes": ["With 1% less and more volume (steps of 0.01 in ln V), and the shape and atoms relaxed, in the same magnetic order, the pressure changes by +0.74 and −0.71 GPa, which is a bulk modulus of 72.4 GPa. Each 1% of volume changes a by 0.27% and c by 0.47%.", "The r²SCAN gap changes by +4 meV when squeezed and by −5 meV when stretched, so dE/d ln V is −0.45 eV and dE/dP is 6.3 meV per GPa.", "The least direct gap changes by +5 meV when squeezed and by −5 meV when stretched, so its dE/d ln V is −0.53 eV and its dE/dP is 7.3 meV per GPa.", "The integral of the spin density's size, which is 0.08 μB per atom, changes by −0.15% when squeezed and by +0.14% when stretched, so d ln m/d ln V is 0.14.", "A slope of under 1 eV in the volume is within the method's error, so even its sign is unsure.", "The remaining notes are on the crystal's structure and ground state.", "Without a U, the gap in r²SCAN of a compound with moments on an open d shell can be several times too narrow."]}, "run_times": {"this_property": ["r²SCAN relaxation in a fixed cell, 5 runs (16 atoms, 147 k-points, spin-polarised): from 6 s (1 step) to 15 s (4 steps) on 16 vCPUs (AMD EPYC), summing to 57 s.", "r²SCAN single point with band energies, 3 runs (16 atoms, 147 k-points, bands at 22 k-points, spin-polarised): 6 to 11 s each on 16 vCPUs (AMD EPYC), summing to 27 s.", "Together these used 22 vCPU-minutes."]}}